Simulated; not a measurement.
{"formula": "IrPd3In4", "space_group": "P4/mmm", "property": "plasma frequency and Fermi velocity", "method": {"name": "r²SCAN", "program": "The DFT code and BoltzTraP2 26.3.1", "known_error": "In our tests on 28 metals, its plasma frequencies missed the measured ones by 13% in the median and were mostly too high, most of all in the magnets Fe and FeSn, at 1.7 and 2.6 times the measured."}, "notes": ["BoltzTraP2 interpolated the bands from 387 irreducible k-points. The sums over the Fermi surface are at 300 K, without spin–orbit coupling. The plasma frequency is Drude's, unscreened. All electrons are taken to have one mean free path λ, which isn't calculated. Correlations that make electrons heavier are left out."], "values": {"plasma_frequency_eV": 6.1, "rms_fermi_velocity_1e5_m_per_s": 9.19, "resistivity_times_mean_free_path_1e-16_ohm_m2": 12.8, "lowest_plasma_frequency_eV": 5.88, "highest_plasma_frequency_eV": 6.53, "resistivity_times_mean_free_path_along_best_axis_1e-16_ohm_m2": 12.6, "resistivity_times_mean_free_path_along_worst_axis_1e-16_ohm_m2": 13.1}, "structure": {"cell": {"a": 3.152, "c": 13.882}, "sites": [["Ir", "1a", 0, 0, 0], ["Pd", "1b", 0, 0, 0.5], ["Pd", "2g", 0, 0, 0.2499], ["In", "2h", 0.5, 0.5, 0.1238], ["In", "2h", 0.5, 0.5, 0.3755]], "relaxed_in": "r²SCAN", "starting_structure": "a calculated one from the Alexandria database"}, "ground_state": {"method": "r²SCAN", "program": "dft", "energy_above_hull_meV_per_atom": 34, "magnetic_order": "none"}, "notes_on_the_results": {"notes": ["The plasma frequency is 5.88 eV in the ab plane and 6.53 along c, with a root mean square of 6.10. On their own k-mesh, these sums have 0.29 states per eV and atom at the Fermi level.", "The resistivity times λ is 12.6 × 10⁻¹⁶ Ω m² in the ab plane and 13.1 along c, with a harmonic mean of 12.8."]}, "run_times": {"this_property": ["r²SCAN single point with band energies, 2 runs (8 atoms, 324 k-points): 16 s (bands at 70 k-points) and 19 s (bands at 156 k-points) on 4 vCPUs (AMD EPYC).", "r²SCAN single point with band energies, 3 runs (8 atoms, 324 k-points): from 8 s (bands at 387 k-points) to 13 s (bands at 320 k-points) on 16 vCPUs (AMD EPYC), summing to 33 s.", "BoltzTraP2, band interpolation and Boltzmann transport, 3 runs (8 atoms, 7 bands): from 17 s (70 irreducible k-points) to 18 s (156 irreducible k-points) on 4 vCPUs (AMD EPYC), summing to 52 s.", "Together these used 15 vCPU-minutes."]}}